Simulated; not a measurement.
{"formula": "Tl3Al7S12", "space_group": "P2_1", "property": "Bader charges", "method": {"name": "r²SCAN, with Bader's analysis of the density", "program": "our DFT code", "known_error": "In our tests on over 100 crystals, our DFT code's and VASP's mean charges of an element differed by 0.01 e in the median, and by about 0.3 e at most, in perchlorates, where our DFT code's match a calculation with all the electrons."}, "notes": ["Sites are numbered by element in the order of the structure's list, and are given only where an element's atoms differ by 0.05 e or more.", "A Bader charge is not an oxidation state: in a salt it's usually smaller, and in an alloy it also counts how the atoms share the space.", "Our own script averages the atoms' charges, and gives any maximum of the density on a bond between two like atoms of a non-metal or metalloid to those atoms.", "The values leave out spin–orbit coupling.", "The remaining notes are on the crystal's structure and ground state.", "The gap in r²SCAN is typically 20 to 30% too narrow, by our tests.", "With spin–orbit coupling a gap in r²SCAN is usually too narrow, so it needn't be nearer the real one than the gap without."], "caution": "The crystal's structure or ground state is in some doubt; see the notes after the results.", "structure": {"cell": {"a": 9.133, "b": 12.47, "c": 9.648, "beta": 96.08}, "sites": [["Tl", "2a", 0.0377, 0, 0.0213], ["Tl", "2a", 0.1213, 0.7761, 0.2692], ["Tl", "2a", 0.3811, 0.2734, 0.6659], ["Al", "2a", 0.0197, 0.2867, 0.3001], ["Al", "2a", 0.0317, 0.033, 0.4708], ["Al", "2a", 0.2887, 0.5139, 0.3072], ["Al", "2a", 0.3047, 0.6205, 0.6791], ["Al", "2a", 0.3326, 0.9203, 0.6744], ["Al", "2a", 0.3696, 0.2617, 0.1404], ["Al", "2a", 0.4795, 0.5149, 0.0206], ["S", "2a", 0.0493, 0.4689, 0.3261], ["S", "2a", 0.0723, 0.209, 0.5067], ["S", "2a", 0.1244, 0.2412, 0.1097], ["S", "2a", 0.1385, 0.4932, 0.7068], ["S", "2a", 0.2256, 0.7763, 0.7723], ["S", "2a", 0.2469, 0.9528, 0.4535], ["S", "2a", 0.2713, 0.5796, 0.0921], ["S", "2a", 0.328, 0.0574, 0.8223], ["S", "2a", 0.3555, 0.6443, 0.4581], ["S", "2a", 0.4283, 0.3614, 0.3419], ["S", "2a", 0.4706, 0.3403, 0.9686], ["S", "2a", 0.4735, 0.0937, 0.1879]], "relaxed_in": "r²SCAN", "starting_structure": "a calculated one from the Materials Project"}, "values": {"mean_charges_e": {"Tl": 0.66, "Al": 2.35, "S": -1.53}, "charges_of_unlike_sites_e": {"S1": -1.61, "S2": -1.5, "S3": -1.51, "S4": -1.52, "S5": -1.6, "S6": -1.49, "S7": -1.5, "S8": -1.51, "S9": -1.49, "S10": -1.61, "S11": -1.51, "S12": -1.58}, "mean_basin_volumes_Å3": {"Tl": 34.0, "Al": 5.2, "S": 33.9}}, "ground_state": {"method": "r²SCAN", "program": "our DFT code", "energy_above_hull_meV_per_atom": 0, "magnetic_order": "none"}, "notes_on_the_results": {"notes": ["The remaining notes are on the crystal's structure and ground state.", "The ground state's band edges weren't searched for again with spin–orbit coupling, so its gap with that may be too wide."]}, "run_times": {"this_property": ["Our DFT code, r²SCAN single point with Bader charges (44 atoms, 36 k-points): 46 s on 16 vCPUs (AMD EPYC)."]}}